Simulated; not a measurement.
{"formula": "SrTiN2", "space_group": "P4/nmm", "property": "self-trapping of a carrier as a small polaron", "of": {"carrier": "electron"}, "method": {"name": "r²SCAN supercell at one k-point, searched from several distortions in PBEsol, with the carrier's self-interaction avoided by taking its energy from an orbital of the distorted, neutral cell and its forces from a run with a twentieth of it", "program": "VASP 6.6.1, with our DFT code for the permittivities", "known_error": "In 34 cases in oxides and halides, of which only three were free holes, it agreed with measurement on whether a carrier traps itself."}, "notes": ["A starting distortion around a single atom was calculated for Ti, and for no other element.", "The remaining notes are on the crystal's structure and ground state.", "The gap in r²SCAN is typically 20 to 30% too narrow, by our tests."], "values": {"trapping_energy_eV": 0.0}, "structure": {"origin_choice": 2, "cell": {"a": 3.879, "c": 7.706}, "sites": [["Sr", "2c", 0.25, 0.25, 0.3382], ["Ti", "2c", 0.25, 0.25, 0.9133], ["N", "2a", 0.75, 0.25, 0], ["N", "2c", 0.25, 0.25, 0.6765]], "relaxed_in": "r²SCAN", "starting_structure": "a calculated one from the Materials Project"}, "ground_state": {"method": "r²SCAN", "program": "our DFT code", "energy_above_hull_meV_per_atom": 0, "magnetic_order": "none"}, "notes_on_the_results": {"notes": ["The supercell has 64 atoms, and its images lie 10.9 Å apart. In that cell, at one mean-value k-point, away from Γ, VASP relaxed two starting distortions with PBEsol, in which none bound the electron, and then the likeliest of them with r²SCAN. In r²SCAN, at that k-point, the undistorted cell's lowest empty orbital is 87% on Ti and 13% on N, counting only what lies within spheres about the atoms, which would miss much of it if it is s-like.", "No self-trapped electron was found. From the likeliest starting structure it spread too far to count as localised in both functionals, even when the forces that it exerts on the atoms were artificially increased. So the trapping energy is given as 0. A large polaron, wider than the cell, isn't ruled out."]}, "run_times": {"this_property": ["Our DFT code, r²SCAN single point (8 atoms, 72 k-points): 4 s on 4 vCPUs (AMD EPYC).", "Our DFT code, r²SCAN DFPT Γ-point phonons, permittivity and Born charges with their ground state (8 atoms, 192 k-points, further k-points of its own for the field's response): 53 s on 4 vCPUs (Intel Xeon 6975P-C).", "pydefect, finite-size charge corrections: 3 s on 4 vCPUs (AMD EPYC)."]}}